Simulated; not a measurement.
{"material": "amorphous Hf₁O₁.₇₁N₀.₁₉ on monolayer MoSe₂", "family": "amorphous insulators on monolayer channels", "design": {"channel": "MoSe2", "host": "Hf", "guest": null, "share": 0.3, "nitrogen": 0.1}, "what": "one periodic stack of amorphous Hf₁O₁.₇₁N₀.₁₉ and monolayer MoSe₂, with two interfaces", "formula": "Hf41Mo12H8N8O74Se24", "method": "A stack is periodic, with one perfect trigonal prismatic sheet of 12 formula units between the two faces of a film of the insulator. The film was melted and quenched alone by the learned potential PET-MAD, with every mass set to 25 u, and four hydrogens on each face, which extra anions balance (two H₂O in an oxide). Restraints kept it within 21 Å, the anions apart, and each hydrogen on an anion near its face. That potential, with D3's dispersion, laid the sheet on the film and set the stack's height. Then r²SCAN+rVV10 relaxed its atoms for up to about eight steps at Γ, and r²SCAN at one other k-point lined up the sheet and the film's middle by the potentials at their atoms. The insulator's edges are medians over 6 cells of the glass alone, which PET-MAD quenched and r²SCAN relaxed. They are from PBE0 with 1/ε∞ of exact exchange, in one snapshot of PET-MAD's zero-point and 300 K vibrations. The sheet is cut from the 2H crystal, as r²SCAN+rVV10 relaxes that. Its edges are the free sheet's in HSE06, each moved as spin–orbit coupling moves r²SCAN's. The code is our DFT code, but for the crystal, the spin–orbit shifts and the glass's ε∞, which are VASP's.", "check_against_measurements": {"summary": "This method failed its check, against 20 barriers for holes by photoemission on MoS₂ and WS₂ of one or more layers. A change of insulator was 1.31 eV off (root mean square), where 0.5 was allowed and predicting no change gives 1.28. The values were 1.0 eV off, and the worst, one each of TiO₂ and ZnO, 2.5 eV. Three changes of channel on silica were 0.95 eV off, against 0.57. Six conduction edges by internal photoemission were from 0.4 eV too low to 1.4 eV too high. These figures are from before hydrogen was tethered to the anions in the melt. The channel's gap, which the barrier for electrons subtracts, is unchecked, as are the density, the permittivity and the bonds.", "properties": {}}, "caveats": ["The barriers rest on the dipoles of the film's faces, which the potential and the assumed amount of hydrogen set, and the standard errors leave that out. The potential feels no long-range field, and nothing keeps a film unpolarised. So a stack's barriers are for the film's middle, between faces whose own can differ by 2 eV. An insulator that is grown on a sheet may meet it quite differently, and its screening of the sheet's gap isn't included.", "A stack has a gap if r²SCAN gives it over 0.3 eV at its one k-point. The others are averaged in, and the mean is unsound if they are the majority.", "By our own rule, a cell is partly crystallised if its cations' strongest Bragg peak is over half a perfect crystal's. Glassy ones have 0.15 to 0.4 of it, and some lie between.", "The hybrid's gaps of these glasses can miss those of real films by about 2 eV either way. Silica's is 9.9 eV against a measured 8.9 (Afanas'ev and Stesmans, 2000).", "The quick quench leaves defects in some films, such as molecules of water, or silicon with under four anions."], "this_stack": {"electron_barrier_ev": 1.505, "hole_barrier_ev": 1.989, "r2scan_gap_at_one_k_point_ev": 1.997}, "mean_of_all_stacks": {"electron_barrier_ev": 1.956, "hole_barrier_ev": 1.54, "percent_with_a_gap": 100.0}, "partly_crystallised": false, "strongest_bragg_peak_of_the_cations": 0.378, "closest_pair_across_without_hydrogen": {"atoms": "Se–O", "angstrom": 2.96}, "hydrogens_on_no_anion": 0, "oxygens_with_two_or_more_hydrogens": 0, "quench_ps": 13.8, "structure_from_learned_potential": {"lattice_angstrom": [[11.46, 0.0, 0.0], [-5.73, 9.924, 0.0], [0.0, 0.0, 24.475]], "sites_fractional": [["Mo", 0.1801, 0.6728, 0.0608], ["Se", 0.8477, 0.3393, 0.9935], ["Se", 0.8453, 0.3392, 0.1291], ["Mo", 0.3469, 0.0052, 0.0608], ["Se", 0.0127, 0.6724, 0.9934], ["Se", 0.0125, 0.6714, 0.1282], ["Mo", 0.1796, 0.1726, 0.0619], ["Se", 0.8457, 0.8388, 0.994], ["Se", 0.8459, 0.8386, 0.1287], ["Mo", 0.3466, 0.5058, 0.0611], ["Se", 0.0138, 0.1751, 0.9951], ["Se", 0.0128, 0.1726, 0.1295], ["Mo", 0.5143, 0.8392, 0.0599], ["Se", 0.1792, 0.5052, 0.9938], ["Se", 0.1812, 0.5079, 0.1291], ["Mo", 0.5131, 0.3391, 0.0612], ["Se", 0.1799, 0.0062, 0.9942], ["Se", 0.18, 0.0046, 0.1289], ["Mo", 0.679, 0.6717, 0.061], ["Se", 0.3456, 0.3377, 0.9941], ["Se", 0.3468, 0.3398, 0.129], ["Mo", 0.8468, 0.0063, 0.0613], ["Se", 0.5127, 0.6709, 0.9927], ["Se", 0.513, 0.6732, 0.1283], ["Mo", 0.6812, 0.1727, 0.0608], ["Se", 0.3466, 0.8392, 0.9926], ["Se", 0.3488, 0.8393, 0.1271], ["Mo", 0.8459, 0.5049, 0.0609], ["Se", 0.5136, 0.1725, 0.9933], ["Se", 0.5138, 0.1718, 0.1278], ["Mo", 0.0126, 0.8383, 0.0612], ["Se", 0.6793, 0.5054, 0.9934], ["Se", 0.6794, 0.5056, 0.1286], ["Mo", 0.0131, 0.3403, 0.0622], ["Se", 0.6818, 0.0066, 0.9928], ["Se", 0.6793, 0.0053, 0.1283], ["O", 0.8804, 0.4162, 0.6374], ["N", 0.8971, 0.749, 0.58], ["O", 0.233, 0.4584, 0.7545], ["Hf", 0.5284, 0.3808, 0.5325], ["O", 0.5761, 0.5706, 0.8325], ["N", 0.2753, 0.8513, 0.6163], ["O", 0.5017, 0.3628, 0.3788], ["O", 0.6101, 0.7691, 0.76], ["Hf", 0.39, 0.2105, 0.3286], ["O", 0.0099, 0.9595, 0.6738], ["O", 0.251, 0.6552, 0.4643], ["O", 0.0314, 0.2486, 0.8114], ["Hf", 0.6931, 0.2656, 0.5999], ["O", 0.6885, 0.5383, 0.6695], ["N", 0.3525, 0.7242, 0.7044], ["Hf", 0.7727, 0.9603, 0.7245], ["Hf", 0.8279, 0.4704, 0.7163], ["O", 0.468, 0.5019, 0.7312], ["O", 0.2312, 0.2445, 0.3294], ["O", 0.7318, 0.4379, 0.562], ["O", 0.0187, 0.0383, 0.8962], ["Hf", 0.54, 0.5377, 0.4126], ["Hf", 0.8898, 0.7056, 0.3738], ["Hf", 0.5084, 0.345, 0.6875], ["O", 0.4198, 0.4765, 0.4893], ["O", 0.5038, 0.2668, 0.6059], ["Hf", 0.9973, 0.828, 0.5006], ["Hf", 0.243, 0.7084, 0.5497], ["O", 0.2663, 0.775, 0.3609], ["O", 0.0663, 0.7012, 0.5277], ["Hf", 0.5448, 0.0278, 0.498], ["O", 0.7237, 0.0252, 0.5055], ["Hf", 0.1679, 0.3855, 0.3481], ["O", 0.6866, 0.7962, 0.5469], ["Hf", 0.7509, 0.8728, 0.4682], ["O", 0.2572, 0.0381, 0.3651], ["O", 0.786, 0.7764, 0.7024], ["Hf", 0.131, 0.1428, 0.5123], ["Hf", 0.4803, 0.643, 0.5435], ["O", 0.8616, 0.6428, 0.7669], ["Hf", 0.2875, 0.0351, 0.775], ["O", 0.5484, 0.1805, 0.3622], ["O", 0.831, 0.7568, 0.4536], ["O", 0.7586, 0.2185, 0.426], ["O", 0.9295, 0.9768, 0.5192], ["Hf", 0.4089, 0.7412, 0.3983], ["O", 0.9684, 0.4589, 0.5268], ["O", 0.8894, 0.0266, 0.4211], ["Hf", 0.0711, 0.1008, 0.8207], ["O", 0.945, 0.1504, 0.7047], ["N", 0.5677, 0.2168, 0.4982], ["O", 0.1412, 0.9737, 0.5532], ["O", 0.8423, 0.4957, 0.4152], ["O", 0.5717, 0.5461, 0.5774], ["O", 0.3334, 0.3419, 0.6576], ["Hf", 0.7261, 0.7148, 0.6202], ["O", 0.8383, 0.209, 0.5872], ["Hf", 0.6163, 0.1412, 0.7451], ["N", 0.0618, 0.7544, 0.4284], ["Hf", 0.3779, 0.5316, 0.8128], ["Hf", 0.333, 0.5173, 0.6794], ["Hf", 0.8388, 0.0371, 0.5759], ["O", 0.1214, 0.005, 0.4522], ["Hf", 0.466, 0.8608, 0.6364], ["O", 0.6328, 0.4735, 0.4644], ["O", 0.1627, 0.5077, 0.2942], ["O", 0.1714, 0.8686, 0.7187], ["O", 0.4859, 0.6788, 0.6293], ["O", 0.9979, 0.2063, 0.3542], ["Hf", 0.9278, 0.2217, 0.4309], ["O", 0.9057, 0.9528, 0.7796], ["O", 0.6913, 0.6425, 0.364], ["Hf", 0.9204, 0.5759, 0.5864], ["N", 0.2569, 0.5231, 0.5534], ["O", 0.3263, 0.2209, 0.532], ["O", 0.4359, 0.9906, 0.7912], ["Hf", 0.2253, 0.4476, 0.4725], ["Hf", 0.0154, 0.3327, 0.7445], ["O", 0.6428, 0.4189, 0.7566], ["Hf", 0.669, 0.6158, 0.753], ["O", 0.5362, 0.0553, 0.5845], ["O", 0.9788, 0.6828, 0.6652], ["Hf", 0.483, 0.8414, 0.7698], ["O", 0.4629, 0.9278, 0.4258], ["O", 0.8203, 0.3034, 0.7545], ["O", 0.3847, 0.6994, 0.8262], ["O", 0.9716, 0.8937, 0.347], ["O", 0.551, 0.7265, 0.4515], ["Hf", 0.2536, 0.9088, 0.4216], ["O", 0.2889, 0.1602, 0.8387], ["O", 0.2499, 0.0832, 0.6392], ["Hf", 0.1393, 0.1729, 0.6699], ["Hf", 0.657, 0.3214, 0.4252], ["O", 0.3288, 0.9482, 0.5029], ["O", 0.1269, 0.3764, 0.6625], ["O", 0.747, 0.918, 0.6379], ["Hf", 0.0438, 0.378, 0.586], ["O", 0.6847, 0.0224, 0.7841], ["O", 0.0337, 0.5284, 0.7325], ["O", 0.6599, 0.281, 0.6792], ["O", 0.1864, 0.1416, 0.7462], ["O", 0.2092, 0.7874, 0.2369], ["O", 0.1165, 0.5871, 0.6135], ["O", 0.3448, 0.5229, 0.3932], ["O", 0.0445, 0.2796, 0.5088], ["O", 0.4308, 0.2149, 0.2529], ["O", 0.0993, 0.9201, 0.81], ["O", 0.4512, 0.8115, 0.547], ["O", 0.289, 0.4166, 0.8749], ["Hf", 0.1647, 0.6926, 0.6885], ["N", 0.5844, 0.9915, 0.6932], ["Hf", 0.3559, 0.0747, 0.5746], ["O", 0.1742, 0.2515, 0.4385], ["Hf", 0.1418, 0.6693, 0.2994], ["O", 0.0496, 0.1629, 0.5925], ["Hf", 0.0175, 0.558, 0.4524], ["Hf", 0.9785, 0.8365, 0.7449], ["O", 0.965, 0.6372, 0.316], ["O", 0.4438, 0.1739, 0.7302], ["N", 0.0713, 0.4274, 0.414], ["O", 0.5281, 0.7765, 0.3371], ["Hf", 0.0935, 0.8805, 0.628], ["Hf", 0.0763, 0.0734, 0.378], ["H", 0.5983, 0.7639, 0.3218], ["H", 0.5657, 0.1069, 0.3587], ["H", 0.1873, 0.8505, 0.2209], ["H", 0.4676, 0.2094, 0.2184], ["H", 0.2094, 0.4003, 0.8942], ["H", 0.0102, 0.9527, 0.9049], ["H", 0.3035, 0.1471, 0.8764], ["H", 0.5822, 0.499, 0.8504]]}, "structure_after_r2scan": {"lattice_angstrom": [[11.46, 0.0, 0.0], [-5.73, 9.924, 0.0], [0.0, 0.0, 24.475]], "sites_fractional": [["Mo", 0.2163, 0.7071, 0.0596], ["Se", 0.8835, 0.3729, 0.9919], ["Se", 0.8822, 0.3734, 0.1279], ["Mo", 0.3826, 0.039, 0.0598], ["Se", 0.0489, 0.7062, 0.9915], ["Se", 0.0481, 0.7056, 0.127], ["Mo", 0.2159, 0.2068, 0.0602], ["Se", 0.8797, 0.8714, 0.9928], ["Se", 0.8822, 0.8728, 0.1277], ["Mo", 0.3825, 0.5395, 0.0599], ["Se", 0.05, 0.2088, 0.9926], ["Se", 0.0493, 0.2067, 0.1283], ["Mo", 0.5497, 0.8733, 0.0591], ["Se", 0.2159, 0.5398, 0.9921], ["Se", 0.2168, 0.5415, 0.1281], ["Mo", 0.549, 0.373, 0.0601], ["Se", 0.2166, 0.0404, 0.9922], ["Se", 0.2151, 0.0384, 0.1277], ["Mo", 0.7147, 0.7052, 0.0602], ["Se", 0.3828, 0.3727, 0.9923], ["Se", 0.3825, 0.3732, 0.1281], ["Mo", 0.883, 0.0405, 0.0598], ["Se", 0.5486, 0.7053, 0.9916], ["Se", 0.5487, 0.7068, 0.1277], ["Mo", 0.7168, 0.2062, 0.0596], ["Se", 0.3827, 0.8733, 0.9913], ["Se", 0.384, 0.8731, 0.1272], ["Mo", 0.8818, 0.5392, 0.0594], ["Se", 0.5495, 0.2064, 0.992], ["Se", 0.5499, 0.2059, 0.1272], ["Mo", 0.0484, 0.8725, 0.0595], ["Se", 0.7149, 0.5392, 0.9918], ["Se", 0.7158, 0.5394, 0.1279], ["Mo", 0.0497, 0.3742, 0.0606], ["Se", 0.7171, 0.0402, 0.9913], ["Se", 0.7159, 0.0393, 0.1275], ["O", 0.8704, 0.4062, 0.6375], ["N", 0.8854, 0.74, 0.5812], ["O", 0.2223, 0.4486, 0.7538], ["Hf", 0.5176, 0.3697, 0.532], ["O", 0.5636, 0.5611, 0.8334], ["N", 0.2645, 0.8436, 0.6172], ["O", 0.498, 0.3578, 0.3742], ["O", 0.6015, 0.7615, 0.7615], ["Hf", 0.3781, 0.199, 0.3276], ["O", 0.9999, 0.9505, 0.676], ["O", 0.2394, 0.6442, 0.4652], ["O", 0.0193, 0.2414, 0.8115], ["Hf", 0.6839, 0.2557, 0.6005], ["O", 0.6789, 0.5292, 0.6694], ["N", 0.3435, 0.7145, 0.7035], ["Hf", 0.7628, 0.9516, 0.7251], ["Hf", 0.8184, 0.4625, 0.7168], ["O", 0.4578, 0.4936, 0.7314], ["O", 0.2239, 0.2387, 0.3301], ["O", 0.7221, 0.4273, 0.562], ["O", 0.0267, 0.0403, 0.8971], ["Hf", 0.5284, 0.5265, 0.4116], ["Hf", 0.8812, 0.6981, 0.3743], ["Hf", 0.4985, 0.3353, 0.6871], ["O", 0.4097, 0.4671, 0.4893], ["O", 0.4942, 0.2568, 0.6058], ["Hf", 0.9861, 0.8188, 0.5011], ["Hf", 0.2315, 0.6998, 0.5501], ["O", 0.2531, 0.7639, 0.3624], ["O", 0.0534, 0.6909, 0.5284], ["Hf", 0.5335, 0.0181, 0.4987], ["O", 0.7153, 0.019, 0.5037], ["Hf", 0.1566, 0.3774, 0.3478], ["O", 0.6776, 0.7911, 0.5471], ["Hf", 0.7401, 0.8625, 0.4678], ["O", 0.2475, 0.0315, 0.3663], ["O", 0.7747, 0.7668, 0.7034], ["Hf", 0.1217, 0.1318, 0.5136], ["Hf", 0.4705, 0.633, 0.5434], ["O", 0.8503, 0.6332, 0.7678], ["Hf", 0.2787, 0.0264, 0.775], ["O", 0.5345, 0.1672, 0.3618], ["O", 0.8195, 0.7455, 0.4547], ["O", 0.7517, 0.2144, 0.4233], ["O", 0.9188, 0.9666, 0.5187], ["Hf", 0.3952, 0.7298, 0.3996], ["O", 0.9596, 0.4493, 0.5265], ["O", 0.8805, 0.0164, 0.4216], ["Hf", 0.0647, 0.0972, 0.8201], ["O", 0.9353, 0.142, 0.7052], ["N", 0.5573, 0.2072, 0.4964], ["O", 0.1292, 0.964, 0.5546], ["O", 0.8329, 0.4899, 0.4149], ["O", 0.5645, 0.5378, 0.576], ["O", 0.3236, 0.3329, 0.6575], ["Hf", 0.7132, 0.7054, 0.6213], ["O", 0.8279, 0.1985, 0.5871], ["Hf", 0.606, 0.132, 0.7458], ["N", 0.0525, 0.7464, 0.4295], ["Hf", 0.364, 0.5171, 0.8131], ["Hf", 0.323, 0.5078, 0.6795], ["Hf", 0.8273, 0.0256, 0.5755], ["O", 0.1136, 0.9952, 0.4533], ["Hf", 0.4595, 0.8515, 0.6373], ["O", 0.619, 0.4603, 0.4631], ["O", 0.1508, 0.5007, 0.2948], ["O", 0.1605, 0.8586, 0.7199], ["O", 0.4819, 0.6694, 0.63], ["O", 0.9889, 0.197, 0.3554], ["Hf", 0.9161, 0.2104, 0.4317], ["O", 0.8971, 0.9466, 0.7806], ["O", 0.6818, 0.6376, 0.365], ["Hf", 0.9086, 0.5663, 0.5869], ["N", 0.2482, 0.5149, 0.5542], ["O", 0.3166, 0.2102, 0.5325], ["O", 0.4257, 0.9809, 0.791], ["Hf", 0.214, 0.4354, 0.4734], ["Hf", 0.0045, 0.3243, 0.7445], ["O", 0.632, 0.4095, 0.7567], ["Hf", 0.6579, 0.6055, 0.7543], ["O", 0.5265, 0.0463, 0.5847], ["O", 0.9681, 0.6732, 0.666], ["Hf", 0.4732, 0.8308, 0.771], ["O", 0.4509, 0.9171, 0.4268], ["O", 0.8099, 0.2949, 0.7548], ["O", 0.3706, 0.6847, 0.825], ["O", 0.9633, 0.8863, 0.3487], ["O", 0.5393, 0.7167, 0.4523], ["Hf", 0.2435, 0.9016, 0.4226], ["O", 0.2837, 0.1531, 0.8383], ["O", 0.2387, 0.0741, 0.6404], ["Hf", 0.1291, 0.1643, 0.6701], ["Hf", 0.6464, 0.3123, 0.4232], ["O", 0.3172, 0.9377, 0.5044], ["O", 0.1165, 0.3662, 0.6623], ["O", 0.7372, 0.9095, 0.6383], ["Hf", 0.0329, 0.3692, 0.5865], ["O", 0.6724, 0.0124, 0.7846], ["O", 0.0237, 0.52, 0.7324], ["O", 0.6499, 0.272, 0.6795], ["O", 0.177, 0.135, 0.7467], ["O", 0.2184, 0.7907, 0.2384], ["O", 0.1054, 0.5786, 0.6139], ["O", 0.3328, 0.5117, 0.3934], ["O", 0.0367, 0.2705, 0.51], ["O", 0.3975, 0.1684, 0.252], ["O", 0.0905, 0.9142, 0.8104], ["O", 0.4404, 0.8013, 0.5483], ["O", 0.2655, 0.3971, 0.8726], ["Hf", 0.1556, 0.6852, 0.6889], ["N", 0.5782, 0.9834, 0.6932], ["Hf", 0.3436, 0.0624, 0.5765], ["O", 0.1648, 0.2396, 0.4399], ["Hf", 0.1368, 0.6662, 0.2983], ["O", 0.0373, 0.1491, 0.5932], ["Hf", 0.0072, 0.548, 0.4522], ["Hf", 0.9679, 0.8279, 0.7466], ["O", 0.9617, 0.6358, 0.3164], ["O", 0.4334, 0.1645, 0.7296], ["N", 0.0613, 0.4164, 0.415], ["O", 0.514, 0.7639, 0.3383], ["Hf", 0.0804, 0.8707, 0.629], ["Hf", 0.069, 0.0669, 0.3789], ["H", 0.5843, 0.7501, 0.324], ["H", 0.5485, 0.0913, 0.359], ["H", 0.2174, 0.869, 0.2251], ["H", 0.4487, 0.1784, 0.2194], ["H", 0.1813, 0.3755, 0.8895], ["H", 0.0266, 0.9577, 0.9045], ["H", 0.2936, 0.1401, 0.8765], ["H", 0.5749, 0.497, 0.8549]]}, "definitions": "The barrier for holes is the channel's valence edge less the insulator's, and that for electrons is the insulator's conduction edge less the channel's. By our own rule, the glass's valence edge passes over one filled level for every 20 anions, which in oxides usually puts it 0.2 to 0.7 eV under the highest, and with nitrogen can put it further. Its conduction edge passes over up to as many empty levels that are spread over fewer than ten atoms.", "run_times": ["r²SCAN and HSE06 on the channel in our DFT code, 2 runs (3 to 12 atoms): 10 to 58 s each on 16 vCPUs (AMD EPYC).", "melt, quench and vibrations of the glass with PET-MAD, 6 runs (99 atoms): 1,754 to 2,446 s each on 4 vCPUs (AMD EPYC).", "r²SCAN relaxation of the glass in our DFT code, 6 runs (99 atoms): 129 to 827 s each on 16 vCPUs (AMD EPYC, Intel Xeon).", "levels of the glass in our DFT code, once with HSE06 and twice with dielectric-dependent PBE0, 6 runs (99 atoms): 423 to 873 s each on 16 vCPUs (AMD EPYC, Intel Xeon).", "melt and quench of the film with PET-MAD, 16 runs (131 atoms): 1,026 to 1,591 s each on 4 vCPUs (AMD EPYC, Intel Xeon).", "relaxation of the sheet on the film with PET-MAD and D3, 16 runs (167 atoms): 233 to 711 s each on 4 vCPUs (AMD EPYC, Intel Xeon).", "r²SCAN+rVV10 relaxation of the stack in our DFT code, 16 runs (167 atoms): 104 to 283 s each on 16 vCPUs (AMD EPYC, Intel Xeon)."]}